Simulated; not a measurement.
{"formula": "BaInOsO6", "space_group": "P312", "property": "refractive index and optical absorption", "method": {"name": "r²SCAN by independent particles, moved to HSE06's gap, without excitons, local fields, phonons or spin–orbit coupling", "program": "dft", "known_error": "We have no test on magnets, and in our tests on 54 other crystals with direct gaps over 1.2 eV, it missed the refractive index measured below the gap by 3% on average."}, "notes": ["Spin–orbit coupling, which is left out, may change the gap and this spectrum.", "The onsets share the error of HSE06's gap. In our one test on a magnet of a 4d or 5d metal HSE06's gap was about 2 eV wider than the measured one, and in 44 magnetic insulators of 3d metals it missed by 0.7 eV on average.", "The remaining notes are on the crystal's structure and ground state.", "The magnetic orders were compared without spin–orbit coupling, which is strong on Os, and can change which is lowest.", "r²SCAN can choose the wrong magnetic order, or give one to a crystal that really has none."], "caution": "Some of these results are doubtful; see the notes after them.", "structure": {"cell": {"a": 5.49, "c": 5.488}, "sites": [["Ba", "1a", 0, 0, 0], ["In", "1d", "1/3", "2/3", 0.5], ["Os", "1f", "2/3", "1/3", 0.5], ["O", "6l", 0.4125, 0.0352, 0.7004]], "relaxed_in": "r²SCAN", "starting_structure": "a calculated one from the Alexandria database"}, "values": {"refractive_index_at_long_wavelengths": 2.41, "electronic_permittivity": 5.83, "refractive_index_at_589_nm": 2.14, "refractive_index_at_589_nm_by_polarisation": {"across c": 2.03, "along c": 2.43}, "birefringence_at_long_wavelengths": 0.275, "birefringence_at_589_nm": 0.552, "abbe_number": null, "onset_of_direct_absorption_at_1_per_μm_eV": 1.49, "onset_above_band_gap_eV": 0.15, "onset_of_direct_absorption_at_10_per_μm_eV": 1.64, "direct_absorption_at_589_nm_per_μm": 11, "efficiency_of_an_ideal_solar_cell_0.5_μm_thick_by_direct_absorption_percent": 25.4}, "ground_state": {"method": "r²SCAN", "program": "dft", "energy_above_hull_meV_per_atom": 75, "magnetic_order": "antiferromagnetic"}, "notes_on_the_results": {"notes": ["Every transition is moved up by 1.13 eV, which makes the least direct gap 1.48 eV, as in HSE06. The band gap in HSE06 is 1.34 eV, and without phonons nothing is absorbed between the two.", "The transition across r²SCAN's least direct gap is forbidden or nearly so: its Kane energy 2|p|²/m is under 0.01 eV. The first transition at that point whose mean Kane energy is 1 eV or more lies 2.77 eV higher.", "The polarisations' onsets lie close together: their spread, from where one reaches 1 per μm to where all do, is 0.04 eV.", "Up to 8 eV, the mean ε₂, smoothed by 0.1 eV, has peaks of 5.3 at 1.8 eV, 3.5 at 2.3 eV, 9.9 at 4.2 eV and 2.2 at 5.5 eV.", "Light of 589 nm lies above the direct gap, so the index there is the real part of a complex one, which we haven't tested and which can change fast with the wavelength. The mean index doesn't rise from 656 nm to 486, where it is 2.24 and 1.91, so it has no Abbe number.", "Sunlight (AM1.5G) offers 35.0 mA/cm² above the band gap of 1.34 eV, of which a film 500 nm thick on a mirror, with no reflection at its front, absorbs 26.6 by direct transitions. With only the radiative loss of a perfect absorber with that gap, a film's efficiency would be 25.4%. That is as uncertain as the absorption near the edge.", "The shift exceeds the gap that it corrects, so the strength of the absorption near the edge is uncertain. Where that absorption is strong, the index is uncertain too, even at long wavelengths. In a magnet one shift for all transitions is crude, and those within an ion's own shell, which colour many such crystals, are missing. Its magnetic order, with its orbitals, has less symmetry than the given structure, and so adds to any difference between polarisations. Domains, or warmth, would average that part out. If p, d or f levels of Os form a band edge, spin–orbit coupling mixes them, which can brighten a weak or forbidden transition, though not one that parity forbids.", "The order of its spins splits polarisations that the given structure makes alike, so the spread of the onsets is unsure, and the birefringence may owe something to that order.", "HSE06 can hold up moments and open a false gap in a compound of a 4d or 5d metal that is really a metal, as many ruthenates and molybdates are.", "The remaining notes are on the crystal's structure and ground state.", "In its magnetic order, a distortion shifts atoms by up to 0.01 Å, which is averaged out in the structure that is given.", "Without a U, the gap in r²SCAN of a compound with moments on an open d shell can be several times too narrow."]}, "run_times": {"this_property": ["HSE06 single point with band energies (18 atoms, 30 k-points, bands at 5 k-points, spin-polarised): 77 s on 16 vCPUs (Intel Xeon).", "r²SCAN single point with independent-particle optics (18 atoms, 384 k-points, 155 bands, k·p interpolation between the k-points, spin-polarised): 3.4 min on 16 vCPUs (Intel Xeon).", "r²SCAN single point with independent-particle optics (18 atoms, 384 k-points, 1 k-point for the optics, 42 empty bands, spin-polarised): 74 s on 16 vCPUs (Intel Xeon).", "Together these used 94 vCPU-minutes."]}}